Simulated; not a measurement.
{"formula": "FeRh2Ir9", "space_group": "P4/mmm", "property": "magnetic moments under pressure", "method": {"name": "r²SCAN, from cells of slightly less and more volume with the shape and atoms relaxed, at 0 K", "program": "dft", "known_error": "In our tests of r²SCAN on three strongly magnetic metals, the net moment's fall with pressure was within 12% of the measured one in two of them, but three times too small in YFe₂, and in 29 crystals whose d ln m/d ln V was 1 or more, another meta-GGA found no magnetic order in half, and typically differed by a factor of two in the rest."}, "notes": ["The values leave out spin–orbit coupling.", "The remaining notes are on the crystal's structure and ground state.", "r²SCAN puts the magnetic metals Cr, Fe and Co too low in energy beside many of their compounds, so one that has been made can seem unstable, most of all where that element is among its competing phases.", "r²SCAN can give a metal moments that are too large, or that the real one lacks, and can choose the wrong order."], "structure": {"cell": {"a": 3.824, "c": 11.469}, "sites": [["Fe", "1a", 0, 0, 0], ["Rh", "2g", 0, 0, 0.3337], ["Ir", "1c", 0.5, 0.5, 0], ["Ir", "2e", 0, 0.5, 0.5], ["Ir", "2h", 0.5, 0.5, 0.3326], ["Ir", "4i", 0, 0.5, 0.165]], "relaxed_in": "r²SCAN", "starting_structure": "a calculated one from the Alexandria database"}, "values": {"log_moment_slope_with_log_volume": 0.89, "hydrostatic_bulk_modulus_GPa": 336}, "ground_state": {"method": "r²SCAN", "program": "dft", "energy_above_hull_meV_per_atom": 22, "magnetic_order": "antiferromagnetic"}, "notes_on_the_results": {"notes": ["With 2% less and more volume (steps of 0.02 in ln V), and the shape and atoms relaxed, in the same magnetic order, the pressure changes by +7.05 and −6.38 GPa, which is a bulk modulus of 336 GPa. Each 1% of volume changes a by 0.33% and c by 0.35%.", "The integral of the spin density's size, which is 0.34 μB per atom, changes by −1.86% when squeezed and by +1.69% when stretched, so d ln m/d ln V is 0.89."]}, "run_times": {"this_property": ["r²SCAN relaxation in a fixed cell, 6 runs (24 atoms, 270 k-points, spin-polarised): from 72 s (1 step) to 3.2 min (4 steps) on 16 vCPUs (Intel Xeon), summing to 14 min."]}}